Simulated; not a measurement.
{"formula": "Ra2YIrO6", "space_group": "Fm-3m", "property": "orbital make-up of the electronic states", "method": {"name": "r²SCAN, with Löwdin's projections of the states", "program": "our DFT code", "known_error": "In our tests on 61 crystals, our DFT code and VASP agreed within 0.05 eV on a centre and 1 point on a share nine times in ten, but another choice of orbitals often changes a share by 10 to 60% of itself, and typically moves a centre by 0.1 eV, or by 0.3 for an early metal's d and 0.7 for a metal's p."}, "notes": ["Our DFT code projects the states on free atoms' orbitals, made orthogonal by Löwdin's method, and our own script averages over energy, so counts and shares are approximate.", "A shell's centre is the mean energy of the middle 80% of its filled states, over all its element's atoms, and its marks are the means around their 10% and 90% points. Its count includes its share of the bonds, so a formally empty shell has one too.", "What a shell has below the lowest energy that is counted, as in the 2s bands of N, O and F, is left out, so its count can be short.", "Energies are from the Fermi level, and states are counted down to −12 eV. A shell may have gaps between its marks, so its centre is a mean and needn't be a level. Weight in a distant band can pull a mark far out, and the centre too.", "Densities of states are of both spins, and are converged to about 5%, except beside narrow peaks and in dips. Those at the Fermi level are averaged over about 0.1 eV, so beside a steep edge they take in its tail.", "The rest of the states lies in shells that aren't named, such as most elements' outer s, or in no orbital, as between the atoms. Most metals' empty p shells aren't projected on, so their neighbours' counts and shares take in part of that weight.", "The empty d shell of Ra is projected on for the shares, and not for the counts.", "The d shells of Ra and Y are wide enough to take in part of the neighbours' states, so their weight in the filled states and at the Fermi level can be too high.", "These states are calculated without spin–orbit coupling, which would split Ir 5d.", "The remaining notes are on the crystal's structure and ground state.", "Nearly all the compounds of Ra from which the hull is built are copies of like elements' compounds, so a missing competing phase is likelier than usual.", "Without a U, r²SCAN can turn an insulating oxide or halide with moments into a metal.", "The magnetic orders were compared without spin–orbit coupling, which is strong on Ir, and can change which is lowest.", "r²SCAN can give a metal moments that are too large, or that the real one lacks, and can choose the wrong order."], "caution": "The crystal's structure or ground state is in some doubt; see the notes after the results.", "structure": {"cell": {"a": 8.441}, "sites": [["Ra", "8c", 0.25, 0.25, 0.25], ["Y", "4a", 0, 0, 0], ["Ir", "4b", 0.5, 0.5, 0.5], ["O", "24e", 0.2654, 0, 0]], "relaxed_in": "r²SCAN", "starting_structure": "a guess, made by putting other elements into another crystal's structure, with its cell estimated from like compounds, by learned potentials and a fit to DFT's volumes"}, "values": {"filled_shells": {"Y 4d": {"electrons_per_atom": 1.4, "centre_eV": -4.09, "lower_mark_eV": -8.5, "upper_mark_eV": -1.5}, "Ir 5d": {"electrons_per_atom": 6.4, "centre_eV": -4.57, "lower_mark_eV": -6.6, "upper_mark_eV": -0.5}, "O 2p": {"electrons_per_atom": 5.1, "centre_eV": -3.48, "lower_mark_eV": -6.2, "upper_mark_eV": -1.7}}, "states_at_the_fermi_level_per_eV_per_atom": 0.3, "mean_states_per_eV_per_atom_in_ranges_from_the_fermi_level": {"−1.5 to 0 eV": 0.26, "−0.3 to 0 eV": 0.24, "0 to 0.3 eV": 0.42, "0 to 1.5 eV": 0.13}, "shares_at_the_fermi_level_percent": {"Ir 5d": 54, "O 2p": 36, "Y 4d": 4, "Ra 6d": 3, "the rest": 4}, "states_at_the_fermi_level_per_eV_per_atom_of_its_element": {"Ra 6d": 0.05, "Y 4d": 0.11, "Ir 5d": 1.63, "O 2p": 0.18}}, "ground_state": {"method": "r²SCAN", "program": "our DFT code", "energy_above_hull_meV_per_atom": 0, "magnetic_order": "ferromagnetic"}, "notes_on_the_results": {"notes": ["Within 1.5 eV of the Fermi level the density of states, per eV and atom and averaged over about 0.1 eV, is highest (0.57) at −0.75 eV. It stays above half of that from −0.93 to −0.53 eV. Within 1.5 eV of the Fermi level it is lowest (0.000) at the upper end of that range.", "The remaining notes are on the crystal's structure and ground state.", "The Ir ions lie on a symmetry axis and, by a rough count from the net moment, may have their d level partly filled. Uniform strains that split it led to no clearly lower state, but no run started from a Jahn–Teller distortion that alternates from ion to ion. So r²SCAN could have missed a gap that needs such a distortion, or an order of the orbitals or charges.", "By the formula's charges, its Ir has four 5d electrons, and in an octahedron spin–orbit coupling usually leaves such an ion with no moment (J = 0). So the real crystal may well have no moments on Ir, and no order of them. In our tests K₂OsBr₆ and Ba₂YIrO₆ kept their moments even with the coupling, though both are really non-magnetic (Warzanowski et al., doi:10.1103/PhysRevB.108.125120, 2023; and Hammerath et al., arXiv:1707.06027, 2017)."]}, "run_times": {"this_property": ["Our DFT code, r²SCAN single point with density of states, 2 runs (10 atoms, 7×7×7 k-mesh, 14×14×14 k-mesh for the density of states, spin-polarised): 23 to 26 s each on 16 vCPUs (Intel Xeon).", "Of these, the runs added for the analysis of the shells (methods run: r²SCAN) used 6.1 vCPU-minutes.", "Of these, the runs added for the analysis of the Fermi level (methods run: r²SCAN) used 6.9 vCPU-minutes.", "A calculation may also rest on runs that weren't added for it."]}}